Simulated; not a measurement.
{"formula": "TaSb3O8", "space_group": "Pc", "property": "orbital make-up of the electronic states", "method": {"name": "r²SCAN, with Löwdin's projections of the states", "program": "our DFT code", "known_error": "In our tests on 61 crystals, our DFT code and VASP agreed within 0.05 eV on a centre and 1 point on a share nine times in ten, but another choice of orbitals often changes a share by 10 to 60% of itself, and typically moves a centre by 0.1 eV, or by 0.3 for an early metal's d and 0.7 for a metal's p."}, "notes": ["Our DFT code projects the states on free atoms' orbitals, made orthogonal by Löwdin's method, and our own script averages over energy, so counts and shares are approximate.", "A shell's centre is the mean energy of the middle 80% of its filled states, over all its element's atoms, and its marks are the means around their 10% and 90% points. Its count includes its share of the bonds, so a formally empty shell has one too.", "What a shell has below the lowest energy that is counted, as in the 2s bands of N, O and F, is left out, so its count can be short.", "Energies are from the valence-band top, and states are counted down to −12 eV, or −17 for Sb 5s. A shell may have gaps between its marks, so its centre is a mean and needn't be a level. Weight in a distant band can pull a mark far out, and the centre too.", "The shares of the highest filled and the lowest empty state are means over any states that are degenerate with them. Those within 0.3 eV can differ, since a flatter band nearby can outweigh that state.", "The rest of the states lies in shells that aren't named, such as most elements' outer s, or in no orbital, as between the atoms. Most metals' empty p shells aren't projected on, so their neighbours' counts and shares take in part of that weight.", "These states are calculated without spin–orbit coupling, which would split Sb 5p and Ta 5d.", "The remaining notes are on the crystal's structure and ground state.", "The gap in r²SCAN is typically 20 to 30% too narrow, by our tests."], "values": {"filled_shells": {"Ta 5d": {"electrons_per_atom": 2.3, "centre_eV": -4.14, "lower_mark_eV": -6.7, "upper_mark_eV": -1.9}, "Sb 5s": {"electrons_per_atom": 1.3, "centre_eV": -6.37, "lower_mark_eV": -9.4, "upper_mark_eV": -0.4}, "Sb 5p": {"electrons_per_atom": 1.3, "centre_eV": -4.15, "lower_mark_eV": -6.2, "upper_mark_eV": -0.8}, "O 2p": {"electrons_per_atom": 5.0, "centre_eV": -3.03, "lower_mark_eV": -6.5, "upper_mark_eV": -1.0}}, "shares_within_0.3_eV_of_the_valence_band_top_percent": {"O 2p": 59, "Sb 5s": 22, "Sb 5p": 15, "Ta 5d": 2, "the rest": 2}, "shares_within_0.3_eV_of_the_conduction_band_bottom_percent": {"Ta 5d": 36, "Sb 5s": 22, "Sb 5p": 16, "O 2p": 13, "the rest": 13}, "shares_of_the_highest_filled_state_percent": {"O 2p": 55, "Sb 5s": 26, "Sb 5p": 16, "Ta 5d": 2, "the rest": 2}, "shares_of_the_lowest_empty_state_percent": {"Ta 5d": 35, "Sb 5s": 23, "Sb 5p": 16, "O 2p": 12, "the rest": 14}}, "structure": {"cell": {"a": 4.896, "b": 5.506, "c": 12.825, "beta": 112.31}, "sites": [["Ta", "2a", 0, 0.1194, 0], ["Sb", "2a", 0.2938, 0.2239, 0.7512], ["Sb", "2a", 0.5074, 0.381, 0.5032], ["Sb", "2a", 0.7044, 0.2715, 0.2521], ["O", "2a", 0.1712, 0.3921, 0.9554], ["O", "2a", 0.2373, 0.1096, 0.4521], ["O", "2a", 0.3241, 0.0977, 0.1602], ["O", "2a", 0.4965, 0.4011, 0.6617], ["O", "2a", 0.5094, 0.4302, 0.3482], ["O", "2a", 0.6852, 0.0706, 0.8498], ["O", "2a", 0.7634, 0.3321, 0.0568], ["O", "2a", 0.8492, 0.1673, 0.5596]], "relaxed_in": "r²SCAN", "starting_structure": "a calculated one from the Materials Project"}, "ground_state": {"method": "r²SCAN", "program": "our DFT code", "energy_above_hull_meV_per_atom": 0, "magnetic_order": "none"}, "notes_on_the_results": {"notes": ["The remaining notes are on the crystal's structure and ground state.", "An estimate puts this formula's other structure higher. It rests on a stored DFT result in our DFT code's r²SCAN+D4, shifted by a fit to the scale of our DFT code's r²SCAN. Only the shift depends on a structure that a learned potential relaxed."]}, "run_times": {"this_property": ["Our DFT code, r²SCAN single point with density of states (24 atoms, 75 k-points, 600-point k-mesh for the density of states): 98 s on 16 vCPUs (AMD EPYC)."]}}